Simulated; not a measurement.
{"formula": "Fr3CuCl5", "space_group": "I4/mcm", "property": "magnetic ground state among collinear orders", "method": {"name": "r²SCAN+rVV10", "program": "dft", "known_error": "On insulators without a U in our tests, it told rightly whether a magnet has a net moment or is an antiferromagnet in 124 of 135, missed measured ordered moments by 0.4 μB on average, and gave an order to 9 of 22 that really have none."}, "notes": ["The moments are spins alone, and a site's is that within a sphere whose radius is about 0.4 of its atom's shortest bond.", "A label such as Cl2 counts that element's sites, in the structure's order.", "The values with spin–orbit coupling rest on a further run, with no atom moved and the spins started along c. All the others leave it out.", "Nearly all the compounds of Fr from which the hull is built are copies of like elements' compounds, so a missing competing phase is likelier than usual.", "r²SCAN binds monovalent Cu in halides too weakly against divalent Cu and the metal, by 0.3 to 0.5 eV for each Cu atom in our tests against measurement. So it makes the real CuCl, CuBr and CuI unstable, and halides with less Cu too stable.", "Without a U, the gap in r²SCAN+rVV10 of a compound with moments on an open d shell can be several times too narrow."], "caution": "Some of these results are doubtful; see the notes after them.", "values": {"magnetic_order": "ferromagnetic", "kind_of_order_is_decided_in_this_method": false, "net_moment_μB_per_formula_unit": 1.0, "magnetisation_T": 0.038, "site_moments_μB": {"Cu": 0.59, "Cl2": 0.07}, "with_spin_orbit": {"sizes_of_spin_moments_μB": {"Cu": 0.59}, "net_spin_moment_μB_per_formula_unit": 1.0}, "without_it_on_the_same_k_points": {"sizes_of_spin_moments_μB": {"Cu": 0.59}, "net_spin_moment_μB_per_formula_unit": 1.0}, "list_of_orders": [{"order": "spins opposed in none of the Cu–Cu pairs at 6.69 Å and all at 6.87 Å", "energy_meV_per_magnetic_atom": 0.0}, {"order": "parallel spins", "energy_meV_per_magnetic_atom": 0}, {"order": "spins opposed in half of the Cu–Cu pairs at 6.69 Å and all at 6.87 Å", "energy_meV_per_magnetic_atom": 0.1}, {"order": "spins opposed in half of the Cu–Cu pairs at 6.69 Å and half at 6.87 Å", "energy_meV_per_magnetic_atom": 0.1}, {"order": "spins opposed in all of the Cu–Cu pairs at 6.69 Å and all at 6.87 Å", "energy_meV_per_magnetic_atom": 0.2}]}, "structure": {"cell": {"a": 9.461, "c": 13.731}, "sites": [["Fr", "4a", 0, 0, 0.25], ["Fr", "8h", 0.161, 0.661, 0], ["Cu", "4b", 0, 0.5, 0.25], ["Cl", "4c", 0, 0, 0], ["Cl", "16l", 0.1449, 0.6449, 0.3307]], "relaxed_in": "r²SCAN+rVV10", "starting_structure": "a guess, made by putting other elements into another crystal's structure, with its cell estimated from like compounds, by learned potentials and a fit to DFT's volumes"}, "ground_state": {"method": "r²SCAN+rVV10", "program": "dft", "energy_above_hull_meV_per_atom": 24}, "notes_on_the_results": {"notes": ["By their coarse meshes of k-points, the list's energies can be several meV off.", "The lowest orders that were compared lie within 1 meV per magnetic atom of each other, so in this method the crystal would order only below about 10 K, if at all, unless other pairs of spins couple more strongly.", "The magnetic order is undecided, since the lowest states are too close to rank with confidence. One of them has opposed spins and no net moment, and the values are for another.", "This is the lowest state found from 13 collinear starts. The list's distances and energies, per Cu, are from rougher runs with fewer k-points, on the structure relaxed from parallel spins. The gap depends on the order: in r²SCAN+rVV10 and on the same k-points, another state, with opposed spins and no net moment, has a gap that is 0.10 eV wider. The list leaves out further states, from +0.2 up."]}}